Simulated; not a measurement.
{"formula": "FeIrAl2", "space_group": "Fm-3m", "property": "altermagnetism and spin splitting", "method": {"name": "r²SCAN", "program": "dft", "known_error": "Its classing of a given order agreed with a second analysis for all 137 antiferromagnets in our tests, so it is as sure as the calculated order and structure."}, "notes": ["In the calculated order, spins are opposed in half of the Fe–Fe pairs at 4.16 Å and in all at 5.88 Å. The real crystal's pattern can be another.", "The values leave out spin–orbit coupling.", "The remaining notes are on the crystal's structure and ground state.", "r²SCAN puts the magnetic metals Cr, Fe and Co too low in energy beside many of their compounds, so one that has been made can seem unstable, most of all where that element is among its competing phases.", "r²SCAN can give a metal moments that are too large, or that the real one lacks, and can choose the wrong order."], "values": {"is_altermagnet": false, "largest_spin_moment_within_a_sphere_μB": 1.21}, "structure": {"cell": {"a": 5.88}, "sites": [["Fe", "4a", 0, 0, 0], ["Ir", "4b", 0.5, 0.5, 0.5], ["Al", "8c", 0.25, 0.25, 0.25]], "relaxed_in": "r²SCAN", "starting_structure": "a calculated one from the Open Quantum Materials Database"}, "ground_state": {"method": "r²SCAN", "program": "dft", "energy_above_hull_meV_per_atom": 40, "magnetic_order": "antiferromagnetic"}, "notes_on_the_results": {"notes": ["It isn't an altermagnet, since a translation takes one spin's atoms to the other's, which makes the two spins' bands the same at every k-point. None of the orders that were searched is one."]}}